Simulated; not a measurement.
{"formula": "Na2W2O7", "space_group": "Cmc2_1", "property": "spontaneous polarisation and its reversal", "method": {"name": "r²SCAN, by the Berry phase along a path from a relaxed non-polar structure, at 0 K", "program": "The DFT code, with our own scripts for that structure, the path, the branch and the barrier", "known_error": "In our tests on 22 ferroelectric phases, the polarisation at 0 K was typically 28% from the one measured at finite temperature and usually too high, by half or more in all five with barriers under 5 meV per atom. At worst it was 6.6 times the measured one in SrBi₂Ta₂O₉ and 3.5 times in Sn₂P₂S₆, or 1.9 and 2.3 times other published values, which we took up only after seeing those misses. No measurement tests the barrier or the field."}, "notes": ["The polarisation is the change from the reference, a non-polar structure halfway to the reversed crystal, on the one branch that the Berry phase follows over 7 points of a path from there to the crystal, which are interpolated and not relaxed. It is the charge that this route carries, and one that moves other atoms, or turns whole molecules, can give another size or the opposite sign.", "The reference was relaxed with its symmetry held, and is given with its own axes, origin and order of sites.", "The reference is the top of the path. Another route could be easier.", "The ideal field comes from the path's steepest slope of the energy against the polarisation, with the whole crystal turning over at once. Real crystals switch at far lower fields, by moving the walls between domains, if they don't break down first.", "Of four far references that were found, DFT was given only the two that a learned potential, PET-OMat, chose after relaxing each itself. No value here is the potential's.", "References were sought only in the crystal's primitive cell. An antipolar order that needs a larger cell wasn't tried, and could lie far lower, even below the crystal.", "The values leave out spin–orbit coupling.", "The remaining notes are on the crystal's structure and ground state.", "A real form can lie above another if it is made at high pressure or temperature. DFT can also misrank two forms, as r²SCAN puts rutile above anatase, and hcp Co above bcc.", "The gap in r²SCAN is typically 20 to 30% too narrow, by our tests."], "caution": "Some of these results are doubtful; see the notes after them.", "structure": {"cell": {"a": 3.797, "b": 26.664, "c": 5.458}, "sites": [["Na", "4a", 0, 0.0505, 0], ["Na", "4a", 0, 0.2149, 0.4523], ["W", "4a", 0, 0.3405, 0.478], ["W", "4a", 0, 0.4447, 1.0033], ["O", "4a", 0, 0.0476, 0.526], ["O", "4a", 0, 0.147, 1.0024], ["O", "4a", 0, 0.29, 0.6891], ["O", "4a", 0, 0.3064, 0.206], ["O", "4a", 0, 0.3915, 0.809], ["O", "4a", 0, 0.4101, 0.3057], ["O", "4a", 0, 0.4911, 0.7428]], "relaxed_in": "r²SCAN", "starting_structure": "a calculated one from the Materials Project"}, "values": {"spontaneous_polarisation_μC_per_cm2": 23.3, "switching_barrier_upper_bound_meV_per_atom": 5.9, "polar_well_depth_upper_bound_meV_per_atom": 5.9, "ideal_switching_field_upper_bound_MV_per_cm": 5.0, "its_components_along_the_axes_μC_per_cm2": {"c": -23.3}, "quanta_between_branches_μC_per_cm2": {"c": 31.7}, "shifts_along_the_polarisation_Å": {"Na1": 0.02, "Na2": 0.28, "W1": 0.14, "W2": 0.01, "O1": -0.12, "O2": 0.01, "O3": 0.32, "O4": 0.3, "O5": -0.3, "O6": -0.28, "O7": 0.06}, "reference_band_gap_eV": 2.19, "reference_energy_above_the_crystal_meV_per_atom": 5.9, "reference_structure": {"space_group": "Cmcm", "cell": {"a": 3.802, "b": 26.871, "c": 5.48}, "sites": [["Na", "4c", 0, 0.2817, 0.25], ["Na", "4c", 0, 0.5525, 0.25], ["W", "4c", 0, 0.1601, 0.25], ["W", "4c", 0, 0.9464, 0.25], ["O", "4a", 0, 0, 0], ["O", "4c", 0, 0.4527, 0.25], ["O", "4c", 0, 0.6474, 0.25], ["O", "8f", 0, 0.0985, 0.5], ["O", "8f", 0, 0.2028, 0.0074]]}}, "ground_state": {"method": "r²SCAN", "program": "dft", "energy_above_hull_meV_per_atom": 9, "magnetic_order": "none"}, "notes_on_the_results": {"notes": ["The shifts of the crystal's sites run from the reference to the crystal, and are measured from the mean of the O atoms. The largest shift in any direction is 0.40 Å, of O.", "The path has a gap at every point that was calculated.", "The search went on to far references, which take a large shear, or a shift of over 1.2 Å for some atom or 0.56 Å as a root mean square. Their paths' values are printed only for comparison, since a real crystal may well not switch by so long a route.", "A far one, in space group P-1, lies 352 meV per atom above the crystal. Its unrelaxed path's barrier is 352 meV per atom, and it carries 55.0 μC/cm².", "A far one, in space group P2_1/c, lies 69.2 meV per atom above the crystal. Its unrelaxed path's barrier is 1246 meV per atom, and it carries 40.0 μC/cm².", "The remaining notes are on the crystal's structure and ground state.", "The crystal lies 9 meV per atom above another structure of this formula, a measured one (COD 2106575) in space group Cmce."]}, "run_times": {"this_property": ["r²SCAN relaxation, 5 runs (22 atoms): from 8 s (36 k-points, 2 steps) to 26 s (36 k-points, 20 steps) on 16 vCPUs (AMD EPYC), summing to 78 s.", "r²SCAN single point, 3 runs (22 atoms): from 7 s (160 k-points) to 17 s (180 k-points) on 16 vCPUs (AMD EPYC), summing to 34 s.", "r²SCAN single point with band energies, 5 runs (22 atoms): from 7 s (36 k-points, bands at 34 k-points) to 32 s (96 k-points, bands at 298 k-points) on 16 vCPUs (AMD EPYC), summing to 71 s.", "r²SCAN single point with band energies, 2 runs (22 atoms): 19 s (36 k-points, bands at 10 k-points) and 20 s (48 k-points, bands at 22 k-points) on 4 vCPUs (AMD EPYC).", "r²SCAN single point with Berry-phase polarisation, 27 runs (22 atoms, 245 k-points): 10 to 37 s each on 16 vCPUs (AMD EPYC), summing to 10 min.", "The learned potential PET-OMat, screening of polarisation-switching paths (22 atoms, 4 paths): 50 s on 4 vCPUs (AMD EPYC).", "Together these used 3.7 vCPU-hours."]}}